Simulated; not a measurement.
{"formula": "Sr2CaWO6", "space_group": "I4/m", "property": "point defect", "of": {"defect": "W on Ca's site"}, "method": {"name": "r²SCAN supercell at one k-point, searched from several starting structures in PBEsol, corrected for its size, and set against HSE06's band edges", "program": "VASP 6.6.1, with our DFT code for the band edges and the permittivity, and pydefect 0.10.1 for the correction"}, "notes": ["Charges from +5 to +2 were calculated, in a supercell of 60 atoms whose images lie 10.0 Å apart. There, at one mean-value k-point, away from Γ, VASP relaxed 13 defect structures with PBEsol, and then, with r²SCAN, the best at each charge that the defect held. A relaxation stops, often at its first step in the second functional, once it is predicted to gain under 4 meV more in the first or 8 meV in the second, and that gain is counted. One that runs out of steps may have up to 50 meV left. The size correction (after Kumagai and Oba) uses a static permittivity of 18 to 32 by axis.", "The remaining notes are on the crystal's structure and ground state.", "A real form can lie above another if it is made at high pressure or temperature. DFT can also misrank two forms, as r²SCAN puts rutile above anatase, and hcp Co above bcc.", "In a wide-gap oxide of Ti, V, Nb, Ta, Mo or W, the gap in r²SCAN is typically 0 to 15% below the measured edge of absorption, by our tests."], "caution": "Some of these results are doubtful; see the notes after them.", "structure": {"cell": {"a": 5.754, "c": 8.355}, "sites": [["Sr", "4d", 0, 0.5, 0.25], ["Ca", "2a", 0, 0, 0], ["W", "2b", 0, 0, 0.5], ["O", "4e", 0, 0, 0.2694], ["O", "8h", 0.2091, 0.3366, 0]], "relaxed_in": "r²SCAN", "starting_structure": "a calculated one from the Materials Project"}, "values": {"host_band_gap_eV": 4.53, "further_charges_may_be_stable": true, "growth_for_these_energies": {"favours_the_defect": "most", "chemical_potentials_from_elements_at_0_K_eV": {"W": 0.0, "Ca": -3.01}, "in_equilibrium_with": ["elemental W", "solid Sr₂WO₅ from our own calculations", "solid SrWO₄ from the Materials Project"]}, "opposite_growth": {"chemical_potentials_from_elements_at_0_K_eV": {"W": -8.78, "Ca": -5.34}, "in_equilibrium_with": ["O₂ gas at 1000 K and 1 bar", "solid Sr₃WO₆ from the Materials Project", "solid CaO from the Materials Project"], "adds_to_formation_energy_eV": 6.45}, "unpaired_electrons": {"+5": 1, "+4": 0, "+3": 1}}, "ground_state": {"method": "r²SCAN", "program": "our DFT code", "energy_above_hull_meV_per_atom": 17, "magnetic_order": "none"}, "notes_on_the_results": {"notes": ["The perfect crystal gains by a distortion that a defect or a carrier set off in another calculation, so it is probably unstable at 0 K, and these numbers are for the undistorted form.", "Aligned by the mean electrostatic potential, HSE06's valence-band top lies 0.73 eV below r²SCAN's, and its conduction-band bottom 0.40 eV above r²SCAN's, whose gap is 3.40 eV with the supercell's settings. These values leave out spin–orbit coupling, which narrows the ground state's gap by 0.03 eV. Unless it is said below, a deep level stays put while those edges move, so its depth changes by that edge's shift.", "It isn't known whether the defect can turn negative.", "At a charge of +4, it has 6 O at 1.92 to 1.96 Å, where Ca had 6 O at 2.25 to 2.28 Å. At a charge of +5, with one unpaired electron and 63% of the atoms' spin on two O, it has 6 O at 1.92 to 1.96 Å, where Ca had 6 O at 2.25 to 2.28 Å. At a charge of +2, with two unpaired electrons and 67% of the atoms' spin on one W, it has 6 O at 1.99 to 2.10 Å, where Ca had 6 O at 2.25 to 2.28 Å. At a charge of +3 the defect has the localised electron. 66% of its orbital is on one W. The W's 6 bonds to O, of 1.92 to 1.96 Å, change by between −0.03 and +0.10 Å.", "At a charge of +5 the defect can capture an electron from the conduction-band bottom, which frees 3.53 eV. The atoms then move, by 3.6 amu^½ Å in mass-weighted distance, and give 0.75 eV to phonons, so the emission peaks at 2.78 eV. Of that relaxation, 0.19 eV is the correction for the cell's size, mostly for the ions' polarisation beyond it. The motion and its forces are only those within the cell. By the forces that set off that motion, the phonons' mean energy is 52 meV, and so the Huang–Rhys factor is 15. That makes the band 0.46 eV wide at half its height in the cold, and 0.53 eV at 300 K. The two states' parabolas cross 2.6 eV up, which is the classical barrier to capture without light. Any error in HSE06's gap passes into these energies. Stiff modes rule the phonons' mean energy, so the Huang–Rhys factor is a lower bound. This isn't the light of a transition within W's own d or f shells, which wasn't calculated. The electron is taken from its band's edge, though by this method it first traps itself in this crystal, by 0.69 eV, which would lower the zero-phonon line by as much. In our tests in GaN, this method's emission peaks were 0.15 to 0.9 eV too low.", "Where W has a partly filled d or f shell, its levels are less sure, since r²SCAN misplaces such a shell. At a charge of +5 the correction for the cell's size is −1.1 eV. It takes the charge as a point, and hasn't been tested here at so high a charge, so what rests on that state is less sure than usual.", "An electron traps itself beside it by 0.54 eV, and in the perfect crystal by 0.69 eV, so the defect hardly binds it, and the energy and levels at a charge of +3 aren't counted. Whether a charge more negative than +1 is stable isn't known, since that turns on an energy that this method can't give.", "These numbers aren't settled, and are only for information. With the Fermi level at the valence-band top, the formation energy came out at −10.71 eV at a charge of +3, −1.76 eV or less at +1 and 2.75 eV or less at 0. A bound isn't a run's energy, but that of the next charge with a weakly bound carrier added. A localised carrier's energy is from an orbital of the distorted cell without it, and moves with its band edge from r²SCAN to HSE06. Counted from the valence-band top, the runs put the level (+4/+3) at 4.00 eV.", "O₂ is taken as no richer than at 1000 K and 1 bar, and all else is at 0 K. With the Fermi level less than 3.68 eV above the valence-band top its energy is below zero, so it would form until it had pushed the Fermi level back.", "By this method, the last hole at a charge of +5 is bound hardly more deeply, if at all, than one that traps itself in the perfect crystal, which gains 0.90 eV with its self-interaction avoided. So it may belong or pass to the host, and that charge may not be stable. Each charge's spin was chosen at a k-point that splits degenerate levels, and in PBEsol unless another came close there, so a higher one may be the true one. Only the nearest neighbours are listed, so longer bonds may be left out. In such a compound of W, HSE06's gap may be too wide as well as too narrow, and the levels' depths err with it. The edges' error also passes into the formation energies of charged states, and of those with a shallow or localised carrier.", "The remaining notes are on the crystal's structure and ground state.", "The crystal lies 17 meV per atom above another structure of this formula, a measured one (COD 2104688) in space group P2_1/c."], "on_the_method": {"known_error": "This sort of defect wasn't checked systematically, but donors' levels deeper than 0.1 eV were 0.4 eV from measured ones on average, and anion vacancies' 0.6 eV; formation energies were 0.5 eV off for Schottky and Frenkel pairs, nearly all in halides, and a like calculation of neutral oxygen vacancies was 0.8 eV off."}}, "run_times": {"this_property": ["Our DFT code, HSE06 single point with band energies (10 atoms, 4×4×4 k-mesh, bands at 3 k-points): 25 s on 16 vCPUs (AMD EPYC).", "Our DFT code, r²SCAN single point with band energies (10 atoms, 5×5×5 k-mesh, bands at 4 k-points): 8 s on 4 vCPUs (AMD EPYC).", "Our DFT code, r²SCAN DFPT Γ-point phonons, permittivity and Born charges with their ground state (10 atoms, 4×4×4 k-mesh, further k-points of its own for the field's response): 13 s on 16 vCPUs (AMD EPYC).", "pydefect, finite-size charge corrections, 30 runs: 2 to 3 s each on 4 vCPUs, summing to 68 s.", "Its runs, timed or not, include those on the perfect crystal, and any on an element, but not those behind its hull of competing phases."]}}